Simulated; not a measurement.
{"material": "amorphous Hf₀.₈Nb₀.₂O₂.₁ on 4H-SiC", "family": "amorphous insulators on GaN and silicon carbide", "design": {"channel": "4H-SiC", "host": "Hf", "guest": "Nb", "share": 0.2, "nitrogen": 0}, "what": "one periodic stack of amorphous Hf₀.₈Nb₀.₂O₂.₁ and 4H-SiC(0001), with two interfaces", "formula": "Hf24Nb6C120H24O75Si120", "method": "Quenched from the melt with the learned potential PET-MAD, and partly relaxed in r²SCAN with the channel's inner planes held. The barriers use this stack's line-up, HSE06 edges for the channel, and dielectric-dependent PBE0 edges for the vibrating glass. The channel is two mirrored halves, whose backs are capped with hydrogen and face each other across a gap.", "check_against_measurements": {"summary": "Barriers for holes were compared with 18 photoemission values from three groups, mostly of simple oxides on GaN. A change of insulator within one group's values was 0.63 eV off, against 1.03 eV for predicting no change, but among the metal oxides alone it was hardly better than predicting no change. Barriers for electrons failed the same check (1.6 eV off, no better than no change), and oxynitrides, the interface's own dipole and the other properties are unchecked.", "properties": {"barrier for holes": {"bar": "missed, with an error in a change of 0.63 eV, where 0.5 was allowed and predicting no change gives 1.03", "least_change_taken_as_resolved": "0.65 eV"}}, "failed": {"barrier for electrons": "an error in a change of 1.63 eV, against a bar of 0.50 and 1.60 for predicting no change"}}, "known_limit": "Against 12 measured cases on GaN and SiC, ten of this method's conduction edges were within about 0.8 eV, as often high as low. MgO's was about 3 eV too low, and that of an oxide of Al and Ti 1.5 eV too high. So a change in the barrier for electrons between insulators was no better than predicting none.", "caveats": ["By our own rule, a cell is partly crystallised if its cations' strongest Bragg peak is over half a perfect crystal's. Glassy ones have 0.15 to 0.4 of it, and some lie between.", "The hybrid's gaps of these glasses can miss those of real films by about 2 eV either way. Silica's is 9.9 eV against a measured 8.9 (Afanas'ev and Stesmans, 2000), and MgO's barriers on GaN are 2.3 eV for holes and 0.1 for electrons, against a measured 1.2 and 2.8 (Supardan and colleagues, 2019)."], "against_photoemission": "This very pair wasn't compared. In the check's HfO₂ on 4H-SiC, the insulator's conduction edge over the channel's valence edge is 0.23 eV above one group's measured value, and the barrier for holes is 0.57 eV above one group's measured value. This design may miss by another amount.", "quench_ps": 13.8, "partly_crystallised": false, "strongest_bragg_peak_of_the_cations": 0.277, "barriers_ev": {"electrons": -0.199, "holes": 2.607}, "r2scan_gap_at_one_k_point_ev": 1.764, "largest_force_left_ev_angstrom": 0.346, "structure_from_learned_potential": {"lattice_angstrom": [[9.228, 5.328, 0.0], [-9.228, 5.328, 0.0], [0.0, 0.0, 44.03]], "sites_fractional": [["Si", 0.9991, 0.5026, 0.6205], ["Si", 0.1651, 0.8338, 0.6214], ["Si", 0.9985, 0.0018, 0.622], ["Si", 0.1685, 0.3347, 0.6219], ["Si", 0.3321, 0.6662, 0.6222], ["Si", 0.3329, 0.1665, 0.622], ["Si", 0.5067, 0.5049, 0.625], ["Si", 0.6627, 0.8375, 0.6212], ["Si", 0.4937, 0.9989, 0.6238], ["Si", 0.6718, 0.3353, 0.625], ["Si", 0.8355, 0.6698, 0.6218], ["Si", 0.8308, 0.1678, 0.6212], ["C", 0.1667, 0.6677, 0.6076], ["C", 0.3315, 0.9998, 0.6076], ["C", 0.1661, 0.1674, 0.608], ["C", 0.3371, 0.5013, 0.6091], ["C", 0.4961, 0.8346, 0.6077], ["C", 0.5034, 0.336, 0.6103], ["C", 0.6676, 0.6711, 0.6086], ["C", 0.832, 0.0019, 0.6075], ["C", 0.6628, 0.166, 0.609], ["C", 0.8319, 0.5009, 0.6076], ["C", 0.0005, 0.8362, 0.6078], ["C", 0.9999, 0.3344, 0.608], ["Si", 0.1669, 0.667, 0.5649], ["Si", 0.3333, 0.9998, 0.5651], ["Si", 0.1665, 0.1666, 0.5652], ["Si", 0.3347, 0.5003, 0.5657], ["Si", 0.4991, 0.8337, 0.5652], ["Si", 0.5012, 0.3343, 0.5663], ["Si", 0.6664, 0.6671, 0.5655], ["Si", 0.833, 0.0001, 0.5649], ["Si", 0.6653, 0.1665, 0.5658], ["Si", 0.8324, 0.4997, 0.5651], ["Si", 0.0001, 0.834, 0.5651], ["Si", 0.9999, 0.3334, 0.5651], ["C", 0.1667, 0.5, 0.551], ["C", 0.3333, 0.8333, 0.551], ["C", 0.1667, 1.0, 0.551], ["C", 0.3333, 0.3333, 0.551], ["C", 0.5, 0.6667, 0.551], ["C", 0.5, 0.1667, 0.551], ["C", 0.6667, 0.5, 0.551], ["C", 0.8333, 0.8333, 0.551], ["C", 0.6667, 1.0, 0.551], ["C", 0.8333, 0.3333, 0.551], ["C", 0.0, 0.6667, 0.551], ["C", 0.0, 0.1667, 0.551], ["Si", 0.1667, 0.5, 0.508], ["Si", 0.3333, 0.8333, 0.508], ["Si", 0.1667, 1.0, 0.508], ["Si", 0.3333, 0.3333, 0.508], ["Si", 0.5, 0.6667, 0.508], ["Si", 0.5, 0.1667, 0.508], ["Si", 0.6667, 0.5, 0.508], ["Si", 0.8333, 0.8333, 0.508], ["Si", 0.6667, 1.0, 0.508], ["Si", 0.8333, 0.3333, 0.508], ["Si", 0.0, 0.6667, 0.508], ["Si", 0.0, 0.1667, 0.508], ["C", 0.1667, 0.6667, 0.4937], ["C", 0.3333, 0.0, 0.4937], ["C", 0.1667, 0.1667, 0.4937], ["C", 0.3333, 0.5, 0.4937], ["C", 0.5, 0.8333, 0.4937], ["C", 0.5, 0.3333, 0.4937], ["C", 0.6667, 0.6667, 0.4937], ["C", 0.8333, 0.0, 0.4937], ["C", 0.6667, 0.1667, 0.4937], ["C", 0.8333, 0.5, 0.4937], ["C", 0.0, 0.8333, 0.4937], ["C", 0.0, 0.3333, 0.4937], ["Si", 0.1667, 0.6667, 0.4508], ["Si", 0.3333, 0.0, 0.4508], ["Si", 0.1667, 0.1667, 0.4508], ["Si", 0.3333, 0.5, 0.4508], ["Si", 0.5, 0.8333, 0.4508], ["Si", 0.5, 0.3333, 0.4508], ["Si", 0.6667, 0.6667, 0.4508], ["Si", 0.8333, 0.0, 0.4508], ["Si", 0.6667, 0.1667, 0.4508], ["Si", 0.8333, 0.5, 0.4508], ["Si", 0.0, 0.8333, 0.4508], ["Si", 0.0, 0.3333, 0.4508], ["C", 1.0, 0.5, 0.4367], ["C", 0.1667, 0.8333, 0.4367], ["C", 0.0, 0.0, 0.4367], ["C", 0.1667, 0.3333, 0.4367], ["C", 0.3333, 0.6667, 0.4367], ["C", 0.3333, 0.1667, 0.4367], ["C", 0.5, 0.5, 0.4367], ["C", 0.6667, 0.8333, 0.4367], ["C", 0.5, 1.0, 0.4367], ["C", 0.6667, 0.3333, 0.4367], ["C", 0.8333, 0.6667, 0.4367], ["C", 0.8333, 0.1667, 0.4367], ["Si", 1.0, 0.5, 0.3937], ["Si", 0.1667, 0.8333, 0.3937], ["Si", 0.0, 0.0, 0.3937], ["Si", 0.1667, 0.3333, 0.3937], ["Si", 0.3333, 0.6667, 0.3937], ["Si", 0.3333, 0.1667, 0.3937], ["Si", 0.5, 0.5, 0.3937], ["Si", 0.6667, 0.8333, 0.3937], ["Si", 0.5, 1.0, 0.3937], ["Si", 0.6667, 0.3333, 0.3937], ["Si", 0.8333, 0.6667, 0.3937], ["Si", 0.8333, 0.1667, 0.3937], ["C", 0.1667, 0.6667, 0.3793], ["C", 0.3333, 0.0, 0.3793], ["C", 0.1667, 0.1667, 0.3793], ["C", 0.3333, 0.5, 0.3793], ["C", 0.5, 0.8333, 0.3793], ["C", 0.5, 0.3333, 0.3793], ["C", 0.6667, 0.6667, 0.3793], ["C", 0.8333, 0.0, 0.3793], ["C", 0.6667, 0.1667, 0.3793], ["C", 0.8333, 0.5, 0.3793], ["C", 0.0, 0.8333, 0.3793], ["C", 0.0, 0.3333, 0.3793], ["H", 0.1667, 0.6667, 0.355], ["H", 0.3333, 0.0, 0.355], ["H", 0.1667, 0.1667, 0.355], ["H", 0.3333, 0.5, 0.355], ["H", 0.5, 0.8333, 0.355], ["H", 0.5, 0.3333, 0.355], ["H", 0.6667, 0.6667, 0.355], ["H", 0.8333, 0.0, 0.355], ["H", 0.6667, 0.1667, 0.355], ["H", 0.8333, 0.5, 0.355], ["H", 0.0, 0.8333, 0.355], ["H", 0.0, 0.3333, 0.355], ["Si", 0.9984, 0.5053, 0.0005], ["Si", 0.1721, 0.8385, 0.9992], ["Si", 0.9975, 0.0019, 0.9995], ["Si", 0.1669, 0.3395, 0.9952], ["Si", 0.3363, 0.6704, 0.9994], ["Si", 0.3349, 0.1697, 0.9992], ["Si", 0.5064, 0.5069, 0.0001], ["Si", 0.6676, 0.8348, 0.0018], ["Si", 0.5024, 0.0054, 0.999], ["Si", 0.6695, 0.3425, 0.999], ["Si", 0.8401, 0.6764, 0.0019], ["Si", 0.8338, 0.1694, 0.001], ["C", 0.1694, 0.6698, 0.0137], ["C", 0.3363, 0.0044, 0.0145], ["C", 0.1669, 0.1728, 0.0117], ["C", 0.3346, 0.5022, 0.0124], ["C", 0.5004, 0.8366, 0.0138], ["C", 0.5009, 0.3375, 0.0136], ["C", 0.6698, 0.6706, 0.0156], ["C", 0.8325, 0.0019, 0.0155], ["C", 0.6677, 0.1729, 0.0135], ["C", 0.8349, 0.5055, 0.015], ["C", 0.0069, 0.8407, 0.0146], ["C", 0.0029, 0.3384, 0.013], ["Si", 0.1674, 0.6674, 0.0569], ["Si", 0.3338, 0.0008, 0.0569], ["Si", 0.1667, 0.1685, 0.0559], ["Si", 0.3328, 0.4996, 0.0563], ["Si", 0.4996, 0.8339, 0.057], ["Si", 0.5001, 0.3338, 0.0567], ["Si", 0.6671, 0.6671, 0.0578], ["Si", 0.8332, 0.0001, 0.0576], ["Si", 0.6664, 0.1678, 0.0567], ["Si", 0.8334, 0.5005, 0.0574], ["Si", 0.0018, 0.8351, 0.0572], ["Si", 0.0013, 0.3342, 0.0565], ["C", 0.1667, 0.5, 0.0714], ["C", 0.3333, 0.8333, 0.0714], ["C", 0.1667, 1.0, 0.0714], ["C", 0.3333, 0.3333, 0.0714], ["C", 0.5, 0.6667, 0.0714], ["C", 0.5, 0.1667, 0.0714], ["C", 0.6667, 0.5, 0.0714], ["C", 0.8333, 0.8333, 0.0714], ["C", 0.6667, 1.0, 0.0714], ["C", 0.8333, 0.3333, 0.0714], ["C", 0.0, 0.6667, 0.0714], ["C", 0.0, 0.1667, 0.0714], ["Si", 0.1667, 0.5, 0.1144], ["Si", 0.3333, 0.8333, 0.1144], ["Si", 0.1667, 1.0, 0.1144], ["Si", 0.3333, 0.3333, 0.1144], ["Si", 0.5, 0.6667, 0.1144], ["Si", 0.5, 0.1667, 0.1144], ["Si", 0.6667, 0.5, 0.1144], ["Si", 0.8333, 0.8333, 0.1144], ["Si", 0.6667, 1.0, 0.1144], ["Si", 0.8333, 0.3333, 0.1144], ["Si", 0.0, 0.6667, 0.1144], ["Si", 0.0, 0.1667, 0.1144], ["C", 0.1667, 0.6667, 0.1287], ["C", 0.3333, 0.0, 0.1287], ["C", 0.1667, 0.1667, 0.1287], ["C", 0.3333, 0.5, 0.1287], ["C", 0.5, 0.8333, 0.1287], ["C", 0.5, 0.3333, 0.1287], ["C", 0.6667, 0.6667, 0.1287], ["C", 0.8333, 0.0, 0.1287], ["C", 0.6667, 0.1667, 0.1287], ["C", 0.8333, 0.5, 0.1287], ["C", 0.0, 0.8333, 0.1287], ["C", 0.0, 0.3333, 0.1287], ["Si", 0.1667, 0.6667, 0.1716], ["Si", 0.3333, 0.0, 0.1716], ["Si", 0.1667, 0.1667, 0.1716], ["Si", 0.3333, 0.5, 0.1716], ["Si", 0.5, 0.8333, 0.1716], ["Si", 0.5, 0.3333, 0.1716], ["Si", 0.6667, 0.6667, 0.1716], ["Si", 0.8333, 0.0, 0.1716], ["Si", 0.6667, 0.1667, 0.1716], ["Si", 0.8333, 0.5, 0.1716], ["Si", 0.0, 0.8333, 0.1716], ["Si", 0.0, 0.3333, 0.1716], ["C", 1.0, 0.5, 0.1857], ["C", 0.1667, 0.8333, 0.1857], ["C", 0.0, 0.0, 0.1857], ["C", 0.1667, 0.3333, 0.1857], ["C", 0.3333, 0.6667, 0.1857], ["C", 0.3333, 0.1667, 0.1857], ["C", 0.5, 0.5, 0.1857], ["C", 0.6667, 0.8333, 0.1857], ["C", 0.5, 1.0, 0.1857], ["C", 0.6667, 0.3333, 0.1857], ["C", 0.8333, 0.6667, 0.1857], ["C", 0.8333, 0.1667, 0.1857], ["Si", 1.0, 0.5, 0.2287], ["Si", 0.1667, 0.8333, 0.2287], ["Si", 0.0, 0.0, 0.2287], ["Si", 0.1667, 0.3333, 0.2287], ["Si", 0.3333, 0.6667, 0.2287], ["Si", 0.3333, 0.1667, 0.2287], ["Si", 0.5, 0.5, 0.2287], ["Si", 0.6667, 0.8333, 0.2287], ["Si", 0.5, 1.0, 0.2287], ["Si", 0.6667, 0.3333, 0.2287], ["Si", 0.8333, 0.6667, 0.2287], ["Si", 0.8333, 0.1667, 0.2287], ["C", 0.1667, 0.6667, 0.2431], ["C", 0.3333, 0.0, 0.2431], ["C", 0.1667, 0.1667, 0.2431], ["C", 0.3333, 0.5, 0.2431], ["C", 0.5, 0.8333, 0.2431], ["C", 0.5, 0.3333, 0.2431], ["C", 0.6667, 0.6667, 0.2431], ["C", 0.8333, 0.0, 0.2431], ["C", 0.6667, 0.1667, 0.2431], ["C", 0.8333, 0.5, 0.2431], ["C", 0.0, 0.8333, 0.2431], ["C", 0.0, 0.3333, 0.2431], ["H", 0.1667, 0.6667, 0.2674], ["H", 0.3333, 0.0, 0.2674], ["H", 0.1667, 0.1667, 0.2674], ["H", 0.3333, 0.5, 0.2674], ["H", 0.5, 0.8333, 0.2674], ["H", 0.5, 0.3333, 0.2674], ["H", 0.6667, 0.6667, 0.2674], ["H", 0.8333, 0.0, 0.2674], ["H", 0.6667, 0.1667, 0.2674], ["H", 0.8333, 0.5, 0.2674], ["H", 0.0, 0.8333, 0.2674], ["H", 0.0, 0.3333, 0.2674], ["O", 0.4115, 0.0029, 0.8143], ["Nb", 0.0247, 0.8735, 0.7543], ["Nb", 0.0636, 0.7951, 0.8817], ["O", 0.12, 0.6487, 0.897], ["Hf", 0.6987, 0.5894, 0.6926], ["Hf", 0.8292, 0.3078, 0.8822], ["O", 0.6612, 0.8275, 0.9639], ["Hf", 0.6052, 0.0012, 0.8179], ["O", 0.1895, 0.8425, 0.9623], ["O", 0.4261, 0.1077, 0.7238], ["O", 0.634, 0.8574, 0.9094], ["Hf", 0.274, 0.009, 0.6914], ["O", 0.5022, 0.855, 0.8535], ["O", 0.7424, 0.4098, 0.9018], ["O", 0.3258, 0.5679, 0.9041], ["O", 0.9482, 0.4678, 0.782], ["O", 0.2066, 0.0546, 0.7725], ["O", 0.7561, 0.131, 0.9098], ["O", 0.8764, 0.6873, 0.7552], ["O", 0.7006, 0.3409, 0.6621], ["Hf", 0.5384, 0.3501, 0.8139], ["O", 0.3371, 0.16, 0.9622], ["O", 0.681, 0.1225, 0.857], ["O", 0.5835, 0.9436, 0.7723], ["O", 0.9056, 0.9551, 0.7554], ["O", 0.1732, 0.3346, 0.6588], ["O", 0.6531, 0.8576, 0.6586], ["O", 0.8894, 0.7033, 0.9003], ["O", 0.8257, 0.0778, 0.8149], ["Hf", 0.5078, 0.6629, 0.9323], ["O", 0.8744, 0.5423, 0.7079], ["O", 0.7068, 0.2057, 0.7914], ["Hf", 0.6836, 0.8482, 0.7485], ["O", 0.2932, 0.1756, 0.8248], ["O", 0.5298, 0.5313, 0.9629], ["O", 0.999, 0.5078, 0.6577], ["O", 0.9393, 0.1858, 0.7089], ["O", 0.4542, 0.4264, 0.8486], ["Hf", 0.3044, 0.6933, 0.8699], ["O", 0.3398, 0.661, 0.9607], ["Nb", 0.1421, 0.2612, 0.9051], ["O", 0.1587, 0.8278, 0.6591], ["O", 0.6492, 0.9865, 0.7148], ["O", 0.3182, 0.2649, 0.9042], ["O", 0.207, 0.1484, 0.7125], ["O", 0.5223, 0.2488, 0.7714], ["O", 0.9715, 0.994, 0.9633], ["O", 0.0219, 0.3676, 0.9059], ["O", 0.8319, 0.158, 0.9644], ["O", 0.4716, 0.985, 0.6612], ["Hf", 0.3962, 0.5734, 0.762], ["O", 0.1652, 0.3596, 0.9563], ["O", 0.9822, 0.0019, 0.6592], ["Hf", 0.3402, 0.0094, 0.9368], ["O", 0.1096, 0.8002, 0.7887], ["O", 0.2567, 0.5558, 0.8336], ["Hf", 0.2574, 0.3609, 0.8279], ["O", 0.9913, 0.0809, 0.9084], ["Hf", 0.1461, 0.5389, 0.9342], ["Hf", 0.8296, 0.9962, 0.6857], ["O", 0.8285, 0.1678, 0.6589], ["Hf", 0.7656, 0.4692, 0.7569], ["O", 0.0732, 0.912, 0.8457], ["Hf", 0.4664, 0.8206, 0.6892], ["Hf", 0.5207, 0.3448, 0.8857], ["O", 0.4965, 0.1327, 0.9009], ["O", 0.4853, 0.7035, 0.7248], ["Hf", 0.088, 0.661, 0.6926], ["O", 0.0817, 0.8519, 0.7149], ["O", 0.497, 0.0035, 0.9618], ["Hf", 0.1493, 0.3147, 0.702], ["O", 0.5924, 0.6955, 0.7782], ["O", 0.9983, 0.5158, 0.963], ["O", 0.5364, 0.5215, 0.6621], ["O", 0.7588, 0.7957, 0.7075], ["O", 0.3248, 0.1491, 0.6584], ["O", 0.6208, 0.3157, 0.8502], ["O", 0.2704, 0.6485, 0.7744], ["Nb", 0.2254, 0.98, 0.8159], ["O", 0.3834, 0.3934, 0.7868], ["Nb", 0.5716, 0.996, 0.8915], ["Hf", 0.1269, 0.621, 0.8037], ["O", 0.0822, 0.47, 0.7068], ["Hf", 0.7415, 0.5429, 0.9351], ["Nb", 0.9069, 0.2759, 0.8065], ["O", 0.601, 0.4569, 0.7292], ["Hf", 0.8576, 0.3383, 0.6904], ["O", 0.5848, 0.5419, 0.9082], ["O", 0.9381, 0.3862, 0.8416], ["O", 0.1308, 0.2721, 0.8634], ["O", 0.3333, 0.6696, 0.6594], ["O", 0.1772, 0.9473, 0.9048], ["O", 0.1829, 0.7553, 0.8434], ["Hf", 0.5891, 0.1146, 0.7497], ["O", 0.6778, 0.3718, 0.9624], ["O", 0.3098, 0.4044, 0.7325], ["O", 0.7091, 0.5051, 0.7967], ["O", 0.3811, 0.8569, 0.9047], ["Hf", 0.3561, 0.2454, 0.7474], ["O", 0.2934, 0.8152, 0.7072], ["O", 0.7518, 0.2861, 0.7311], ["Hf", 0.819, 0.0047, 0.9383], ["O", 0.0943, 0.3193, 0.7962], ["O", 0.847, 0.6899, 0.9652], ["O", 0.8422, 0.6698, 0.6585]]}, "structure_after_r2scan": {"lattice_angstrom": [[9.228, 5.328, 0.0], [-9.228, 5.328, 0.0], [0.0, 0.0, 44.03]], "sites_fractional": [["Si", 0.9987, 0.5004, 0.6205], ["Si", 0.1654, 0.8322, 0.6207], ["Si", 0.9983, 0.0008, 0.6224], ["Si", 0.1678, 0.333, 0.6214], ["Si", 0.3308, 0.6641, 0.622], ["Si", 0.3317, 0.1654, 0.6217], ["Si", 0.5056, 0.5024, 0.6242], ["Si", 0.6644, 0.8365, 0.6216], ["Si", 0.4937, 0.9982, 0.6232], ["Si", 0.672, 0.336, 0.6254], ["Si", 0.8367, 0.6691, 0.6213], ["Si", 0.8302, 0.1658, 0.622], ["C", 0.1661, 0.6657, 0.6074], ["C", 0.3316, 0.9994, 0.6074], ["C", 0.1655, 0.1661, 0.6079], ["C", 0.3364, 0.5002, 0.6089], ["C", 0.4969, 0.8331, 0.6082], ["C", 0.5027, 0.3341, 0.6101], ["C", 0.668, 0.6699, 0.6086], ["C", 0.8323, 0.0009, 0.6079], ["C", 0.6634, 0.1662, 0.6095], ["C", 0.8324, 0.5, 0.6076], ["C", 0.001, 0.8361, 0.6077], ["C", 0.999, 0.3325, 0.6082], ["Si", 0.1666, 0.6665, 0.5648], ["Si", 0.3332, 0.9998, 0.5649], ["Si", 0.1662, 0.1661, 0.5651], ["Si", 0.3346, 0.5001, 0.5655], ["Si", 0.4993, 0.8334, 0.5652], ["Si", 0.5011, 0.3337, 0.5662], ["Si", 0.6665, 0.6671, 0.5655], ["Si", 0.8331, 0.0001, 0.5651], ["Si", 0.6655, 0.1667, 0.5659], ["Si", 0.8324, 0.4994, 0.5651], ["Si", 0.0002, 0.8342, 0.565], ["Si", 0.9995, 0.3328, 0.5651], ["C", 0.1667, 0.5, 0.551], ["C", 0.3333, 0.8333, 0.551], ["C", 0.1667, 1.0, 0.551], ["C", 0.3333, 0.3333, 0.551], ["C", 0.5, 0.6667, 0.551], ["C", 0.5, 0.1667, 0.551], ["C", 0.6667, 0.5, 0.551], ["C", 0.8333, 0.8333, 0.551], ["C", 0.6667, 1.0, 0.551], ["C", 0.8333, 0.3333, 0.551], ["C", 0.0, 0.6667, 0.551], ["C", 0.0, 0.1667, 0.551], ["Si", 0.1667, 0.5, 0.508], ["Si", 0.3333, 0.8333, 0.508], ["Si", 0.1667, 1.0, 0.508], ["Si", 0.3333, 0.3333, 0.508], ["Si", 0.5, 0.6667, 0.508], ["Si", 0.5, 0.1667, 0.508], ["Si", 0.6667, 0.5, 0.508], ["Si", 0.8333, 0.8333, 0.508], ["Si", 0.6667, 1.0, 0.508], ["Si", 0.8333, 0.3333, 0.508], ["Si", 0.0, 0.6667, 0.508], ["Si", 0.0, 0.1667, 0.508], ["C", 0.1667, 0.6667, 0.4937], ["C", 0.3333, 0.0, 0.4937], ["C", 0.1667, 0.1667, 0.4937], ["C", 0.3333, 0.5, 0.4937], ["C", 0.5, 0.8333, 0.4937], ["C", 0.5, 0.3333, 0.4937], ["C", 0.6667, 0.6667, 0.4937], ["C", 0.8333, 0.0, 0.4937], ["C", 0.6667, 0.1667, 0.4937], ["C", 0.8333, 0.5, 0.4937], ["C", 0.0, 0.8333, 0.4937], ["C", 0.0, 0.3333, 0.4937], ["Si", 0.1667, 0.6667, 0.4508], ["Si", 0.3333, 0.0, 0.4508], ["Si", 0.1667, 0.1667, 0.4508], ["Si", 0.3333, 0.5, 0.4508], ["Si", 0.5, 0.8333, 0.4508], ["Si", 0.5, 0.3333, 0.4508], ["Si", 0.6667, 0.6667, 0.4508], ["Si", 0.8333, 0.0, 0.4508], ["Si", 0.6667, 0.1667, 0.4508], ["Si", 0.8333, 0.5, 0.4508], ["Si", 0.0, 0.8333, 0.4508], ["Si", 0.0, 0.3333, 0.4508], ["C", 1.0, 0.5, 0.4367], ["C", 0.1667, 0.8333, 0.4367], ["C", 0.0, 0.0, 0.4367], ["C", 0.1667, 0.3333, 0.4367], ["C", 0.3333, 0.6667, 0.4367], ["C", 0.3333, 0.1667, 0.4367], ["C", 0.5, 0.5, 0.4367], ["C", 0.6667, 0.8333, 0.4367], ["C", 0.5, 1.0, 0.4367], ["C", 0.6667, 0.3333, 0.4367], ["C", 0.8333, 0.6667, 0.4367], ["C", 0.8333, 0.1667, 0.4367], ["Si", 1.0, 0.5, 0.3937], ["Si", 0.1667, 0.8333, 0.3937], ["Si", 0.0, 0.0, 0.3937], ["Si", 0.1667, 0.3333, 0.3937], ["Si", 0.3333, 0.6667, 0.3937], ["Si", 0.3333, 0.1667, 0.3937], ["Si", 0.5, 0.5, 0.3937], ["Si", 0.6667, 0.8333, 0.3937], ["Si", 0.5, 1.0, 0.3937], ["Si", 0.6667, 0.3333, 0.3937], ["Si", 0.8333, 0.6667, 0.3937], ["Si", 0.8333, 0.1667, 0.3937], ["C", 0.1667, 0.6667, 0.3793], ["C", 0.3333, 0.0, 0.3793], ["C", 0.1667, 0.1667, 0.3793], ["C", 0.3333, 0.5, 0.3793], ["C", 0.5, 0.8333, 0.3793], ["C", 0.5, 0.3333, 0.3793], ["C", 0.6667, 0.6667, 0.3793], ["C", 0.8333, 0.0, 0.3793], ["C", 0.6667, 0.1667, 0.3793], ["C", 0.8333, 0.5, 0.3793], ["C", 0.0, 0.8333, 0.3793], ["C", 0.0, 0.3333, 0.3793], ["H", 0.1667, 0.6667, 0.355], ["H", 0.3333, 0.0, 0.355], ["H", 0.1667, 0.1667, 0.355], ["H", 0.3333, 0.5, 0.355], ["H", 0.5, 0.8333, 0.355], ["H", 0.5, 0.3333, 0.355], ["H", 0.6667, 0.6667, 0.355], ["H", 0.8333, 0.0, 0.355], ["H", 0.6667, 0.1667, 0.355], ["H", 0.8333, 0.5, 0.355], ["H", 0.0, 0.8333, 0.355], ["H", 0.0, 0.3333, 0.355], ["Si", 0.9962, 0.4998, 0.0007], ["Si", 0.1702, 0.8354, 0.9997], ["Si", 0.9975, 0.9968, 0.0005], ["Si", 0.1646, 0.3323, 0.9981], ["Si", 0.3331, 0.6633, 0.9991], ["Si", 0.3337, 0.1666, 0.9999], ["Si", 0.504, 0.5025, 0.0001], ["Si", 0.6652, 0.8311, 0.0016], ["Si", 0.4996, 0.0004, 0.9996], ["Si", 0.6672, 0.3363, 0.9998], ["Si", 0.8369, 0.6707, 0.0016], ["Si", 0.8327, 0.1642, 0.0006], ["C", 0.1675, 0.6658, 0.0133], ["C", 0.3347, 0.0013, 0.0149], ["C", 0.1657, 0.167, 0.013], ["C", 0.3336, 0.498, 0.0133], ["C", 0.4977, 0.8316, 0.0136], ["C", 0.4996, 0.3341, 0.0139], ["C", 0.668, 0.6674, 0.0153], ["C", 0.8315, 0.9978, 0.0154], ["C", 0.6668, 0.1678, 0.0135], ["C", 0.8331, 0.5013, 0.015], ["C", 0.004, 0.8347, 0.0148], ["C", 0.9997, 0.3334, 0.0138], ["Si", 0.1671, 0.6666, 0.0567], ["Si", 0.3335, 0.0003, 0.0572], ["Si", 0.1665, 0.167, 0.0565], ["Si", 0.333, 0.4992, 0.0566], ["Si", 0.499, 0.8328, 0.0569], ["Si", 0.4997, 0.3334, 0.0569], ["Si", 0.6669, 0.6667, 0.0576], ["Si", 0.8328, 0.9993, 0.0575], ["Si", 0.6664, 0.1669, 0.0567], ["Si", 0.8332, 0.5, 0.0574], ["Si", 0.0011, 0.8337, 0.0573], ["Si", 0.0001, 0.3332, 0.0568], ["C", 0.1667, 0.5, 0.0714], ["C", 0.3333, 0.8333, 0.0714], ["C", 0.1667, 1.0, 0.0714], ["C", 0.3333, 0.3333, 0.0714], ["C", 0.5, 0.6667, 0.0714], ["C", 0.5, 0.1667, 0.0714], ["C", 0.6667, 0.5, 0.0714], ["C", 0.8333, 0.8333, 0.0714], ["C", 0.6667, 1.0, 0.0714], ["C", 0.8333, 0.3333, 0.0714], ["C", 0.0, 0.6667, 0.0714], ["C", 0.0, 0.1667, 0.0714], ["Si", 0.1667, 0.5, 0.1144], ["Si", 0.3333, 0.8333, 0.1144], ["Si", 0.1667, 1.0, 0.1144], ["Si", 0.3333, 0.3333, 0.1144], ["Si", 0.5, 0.6667, 0.1144], ["Si", 0.5, 0.1667, 0.1144], ["Si", 0.6667, 0.5, 0.1144], ["Si", 0.8333, 0.8333, 0.1144], ["Si", 0.6667, 1.0, 0.1144], ["Si", 0.8333, 0.3333, 0.1144], ["Si", 0.0, 0.6667, 0.1144], ["Si", 0.0, 0.1667, 0.1144], ["C", 0.1667, 0.6667, 0.1287], ["C", 0.3333, 0.0, 0.1287], ["C", 0.1667, 0.1667, 0.1287], ["C", 0.3333, 0.5, 0.1287], ["C", 0.5, 0.8333, 0.1287], ["C", 0.5, 0.3333, 0.1287], ["C", 0.6667, 0.6667, 0.1287], ["C", 0.8333, 0.0, 0.1287], ["C", 0.6667, 0.1667, 0.1287], ["C", 0.8333, 0.5, 0.1287], ["C", 0.0, 0.8333, 0.1287], ["C", 0.0, 0.3333, 0.1287], ["Si", 0.1667, 0.6667, 0.1716], ["Si", 0.3333, 0.0, 0.1716], ["Si", 0.1667, 0.1667, 0.1716], ["Si", 0.3333, 0.5, 0.1716], ["Si", 0.5, 0.8333, 0.1716], ["Si", 0.5, 0.3333, 0.1716], ["Si", 0.6667, 0.6667, 0.1716], ["Si", 0.8333, 0.0, 0.1716], ["Si", 0.6667, 0.1667, 0.1716], ["Si", 0.8333, 0.5, 0.1716], ["Si", 0.0, 0.8333, 0.1716], ["Si", 0.0, 0.3333, 0.1716], ["C", 1.0, 0.5, 0.1857], ["C", 0.1667, 0.8333, 0.1857], ["C", 0.0, 0.0, 0.1857], ["C", 0.1667, 0.3333, 0.1857], ["C", 0.3333, 0.6667, 0.1857], ["C", 0.3333, 0.1667, 0.1857], ["C", 0.5, 0.5, 0.1857], ["C", 0.6667, 0.8333, 0.1857], ["C", 0.5, 1.0, 0.1857], ["C", 0.6667, 0.3333, 0.1857], ["C", 0.8333, 0.6667, 0.1857], ["C", 0.8333, 0.1667, 0.1857], ["Si", 1.0, 0.5, 0.2287], ["Si", 0.1667, 0.8333, 0.2287], ["Si", 0.0, 0.0, 0.2287], ["Si", 0.1667, 0.3333, 0.2287], ["Si", 0.3333, 0.6667, 0.2287], ["Si", 0.3333, 0.1667, 0.2287], ["Si", 0.5, 0.5, 0.2287], ["Si", 0.6667, 0.8333, 0.2287], ["Si", 0.5, 1.0, 0.2287], ["Si", 0.6667, 0.3333, 0.2287], ["Si", 0.8333, 0.6667, 0.2287], ["Si", 0.8333, 0.1667, 0.2287], ["C", 0.1667, 0.6667, 0.2431], ["C", 0.3333, 0.0, 0.2431], ["C", 0.1667, 0.1667, 0.2431], ["C", 0.3333, 0.5, 0.2431], ["C", 0.5, 0.8333, 0.2431], ["C", 0.5, 0.3333, 0.2431], ["C", 0.6667, 0.6667, 0.2431], ["C", 0.8333, 0.0, 0.2431], ["C", 0.6667, 0.1667, 0.2431], ["C", 0.8333, 0.5, 0.2431], ["C", 0.0, 0.8333, 0.2431], ["C", 0.0, 0.3333, 0.2431], ["H", 0.1667, 0.6667, 0.2674], ["H", 0.3333, 0.0, 0.2674], ["H", 0.1667, 0.1667, 0.2674], ["H", 0.3333, 0.5, 0.2674], ["H", 0.5, 0.8333, 0.2674], ["H", 0.5, 0.3333, 0.2674], ["H", 0.6667, 0.6667, 0.2674], ["H", 0.8333, 0.0, 0.2674], ["H", 0.6667, 0.1667, 0.2674], ["H", 0.8333, 0.5, 0.2674], ["H", 0.0, 0.8333, 0.2674], ["H", 0.0, 0.3333, 0.2674], ["O", 0.4162, 0.9969, 0.82], ["Nb", 0.006, 0.8842, 0.7458], ["Nb", 0.0717, 0.7535, 0.8829], ["O", 0.1411, 0.6321, 0.9014], ["Hf", 0.7001, 0.5712, 0.6895], ["Hf", 0.8081, 0.2711, 0.8813], ["O", 0.6579, 0.8242, 0.9635], ["Hf", 0.5873, 0.9617, 0.8169], ["O", 0.1882, 0.8462, 0.9628], ["O", 0.4591, 0.1248, 0.7149], ["O", 0.6729, 0.8376, 0.9079], ["Hf", 0.2835, 0.0042, 0.6895], ["O", 0.4869, 0.8115, 0.851], ["O", 0.723, 0.3736, 0.903], ["O", 0.3034, 0.4938, 0.9042], ["O", 0.9379, 0.4447, 0.7834], ["O", 0.1282, 0.9823, 0.7771], ["O", 0.7549, 0.1025, 0.9084], ["O", 0.8839, 0.7016, 0.7599], ["O", 0.7017, 0.3506, 0.663], ["Hf", 0.5243, 0.2584, 0.8129], ["O", 0.3365, 0.1603, 0.9626], ["O", 0.6912, 0.0765, 0.8544], ["O", 0.5583, 0.9238, 0.7699], ["O", 0.8952, 0.976, 0.7395], ["O", 0.1726, 0.3311, 0.6583], ["O", 0.6583, 0.8564, 0.6592], ["O", 0.8969, 0.6644, 0.9011], ["O", 0.807, 0.0408, 0.8043], ["Hf", 0.509, 0.6599, 0.9321], ["O", 0.8867, 0.5435, 0.7087], ["O", 0.6771, 0.1811, 0.7937], ["Hf", 0.6721, 0.8411, 0.7472], ["O", 0.2896, 0.1451, 0.8193], ["O", 0.5246, 0.5241, 0.9626], ["O", 0.9988, 0.5021, 0.6579], ["O", 0.9446, 0.1942, 0.7076], ["O", 0.4612, 0.3888, 0.842], ["Hf", 0.2998, 0.6381, 0.871], ["O", 0.3322, 0.6441, 0.9607], ["Nb", 0.1598, 0.254, 0.8985], ["O", 0.1637, 0.8241, 0.6582], ["O", 0.6513, 0.9844, 0.7135], ["O", 0.3318, 0.2348, 0.9005], ["O", 0.2122, 0.1375, 0.7154], ["O", 0.4502, 0.1573, 0.7696], ["O", 0.9771, 0.9837, 0.9641], ["O", 0.016, 0.3413, 0.9028], ["O", 0.8333, 0.1479, 0.964], ["O", 0.4689, 0.9818, 0.6606], ["Hf", 0.4069, 0.556, 0.759], ["O", 0.1586, 0.3437, 0.9603], ["O", 0.9822, 0.0, 0.6599], ["Hf", 0.3389, 0.0087, 0.9384], ["O", 0.1588, 0.7643, 0.7906], ["O", 0.2714, 0.5183, 0.8321], ["Hf", 0.2615, 0.3248, 0.8207], ["O", 0.0116, 0.0823, 0.9093], ["Hf", 0.1346, 0.4941, 0.9366], ["Hf", 0.8347, 0.9908, 0.6883], ["O", 0.8254, 0.1638, 0.6596], ["Hf", 0.7965, 0.481, 0.757], ["O", 0.079, 0.8672, 0.8446], ["Hf", 0.4716, 0.8179, 0.6874], ["Hf", 0.528, 0.3497, 0.882], ["O", 0.486, 0.051, 0.8998], ["O", 0.4874, 0.705, 0.7238], ["Hf", 0.0996, 0.6599, 0.6916], ["O", 0.0863, 0.8439, 0.7119], ["O", 0.4905, 0.9973, 0.9625], ["Hf", 0.1564, 0.3147, 0.701], ["O", 0.5972, 0.6896, 0.7773], ["O", 0.9935, 0.5022, 0.9631], ["O", 0.534, 0.5152, 0.6613], ["O", 0.7499, 0.7678, 0.7069], ["O", 0.3201, 0.1484, 0.6583], ["O", 0.6282, 0.2784, 0.8519], ["O", 0.2633, 0.5966, 0.7726], ["Nb", 0.2122, 0.9351, 0.8137], ["O", 0.3702, 0.3627, 0.7785], ["Nb", 0.5782, 0.9471, 0.8899], ["Hf", 0.1325, 0.5746, 0.8051], ["O", 0.0913, 0.4688, 0.7068], ["Hf", 0.7385, 0.5242, 0.9353], ["Nb", 0.889, 0.2429, 0.8049], ["O", 0.609, 0.4381, 0.7281], ["Hf", 0.8637, 0.3348, 0.6912], ["O", 0.5878, 0.5324, 0.9067], ["O", 0.9291, 0.3434, 0.8411], ["O", 0.1365, 0.2372, 0.8575], ["O", 0.3274, 0.6651, 0.6594], ["O", 0.189, 0.9152, 0.903], ["O", 0.1631, 0.6822, 0.847], ["Hf", 0.5848, 0.1028, 0.7476], ["O", 0.6724, 0.3583, 0.9631], ["O", 0.3427, 0.4185, 0.7229], ["O", 0.6635, 0.4311, 0.7899], ["O", 0.4165, 0.7725, 0.9069], ["Hf", 0.4033, 0.2685, 0.7384], ["O", 0.3028, 0.8167, 0.7071], ["O", 0.7605, 0.2847, 0.7334], ["Hf", 0.833, 0.9971, 0.9385], ["O", 0.0803, 0.299, 0.795], ["O", 0.8392, 0.6759, 0.9647], ["O", 0.8474, 0.6706, 0.658]]}, "definitions": "The barrier for holes is the channel's valence edge less the insulator's, and that for electrons is the insulator's conduction edge less the channel's. By our own rule, the glass's valence edge passes over one filled level for every 20 anions, which in oxides usually puts it 0.2 to 0.7 eV under the highest, and with nitrogen can put it further. Its conduction edge passes over up to as many empty levels that are spread over fewer than ten atoms.", "run_times": ["r²SCAN and HSE06 on the channel's crystal (8 atoms): 8 s on 16 vCPUs (Intel Xeon).", "melt, quench and vibrations of the glass with PET-MAD, 6 runs (93 atoms): 2,270 to 2,633 s each on 4 vCPUs (AMD EPYC).", "r²SCAN relaxation of the glass in the DFT code, 6 runs (93 atoms): 191 to 855 s each on 16 vCPUs (AMD EPYC, Intel Xeon).", "levels of the glass in the DFT code, once with HSE06 and twice with dielectric-dependent PBE0, 6 runs (93 atoms): 351 to 581 s each on 16 vCPUs (AMD EPYC).", "melt and quench of the insulator on the channel with PET-MAD, 10 runs (273 atoms): 1,448 to 2,198 s each on 16 vCPUs (AMD EPYC).", "r²SCAN relaxation of the stack in the DFT code, 10 runs (369 atoms): 221 to 509 s each on 16 vCPUs (AMD EPYC, Intel Xeon)."]}